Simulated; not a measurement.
{"formula": "TiFeRh4Zn2", "space_group": "P4/mmm", "property": "magnetic moments under pressure", "method": {"name": "r²SCAN, from cells of slightly less and more volume with the shape and atoms relaxed, at 0 K", "program": "dft", "known_error": "In our tests of r²SCAN on three strongly magnetic metals, the net moment's fall with pressure was within 12% of the measured one in two of them, but three times too small in YFe₂, and in 29 crystals whose d ln m/d ln V was 1 or more, another meta-GGA found no magnetic order in half, and typically differed by a factor of two in the rest."}, "notes": ["The remaining notes are on the crystal's structure and ground state.", "r²SCAN can give a metal moments that are too large, or that the real one lacks, and can choose the wrong order."], "structure": {"cell": {"a": 4.243, "c": 6.012}, "sites": [["Ti", "1a", 0, 0, 0], ["Fe", "1d", 0.5, 0.5, 0.5], ["Rh", "4i", 0, 0.5, 0.253], ["Zn", "1b", 0, 0, 0.5], ["Zn", "1c", 0.5, 0.5, 0]], "relaxed_in": "r²SCAN", "starting_structure": "a calculated one from the Open Quantum Materials Database"}, "values": {"log_moment_slope_with_log_volume": 0.58, "hydrostatic_bulk_modulus_GPa": 210}, "ground_state": {"method": "r²SCAN", "program": "dft", "energy_above_hull_meV_per_atom": 0, "magnetic_order": "ferromagnetic"}, "notes_on_the_results": {"notes": ["With 2% less and more volume (steps of 0.02 in ln V), and the shape and atoms relaxed, in the same magnetic order, the pressure changes by +4.41 and −4.00 GPa, which is a bulk modulus of 210 GPa. Each 1% of volume changes a by 0.33% and c by 0.35%.", "The integral of the spin density's size, which is 0.70 μB per atom, changes by −1.16% when squeezed and by +1.17% when stretched, so d ln m/d ln V is 0.58. The net moment changes by −0.012 and +0.011 μB per formula unit."]}, "run_times": {"this_property": ["r²SCAN relaxation in a fixed cell, 5 runs (8 atoms, 768 k-points, spin-polarised): from 7 s (1 step) to 16 s (3 steps) on 16 vCPUs (AMD EPYC), summing to 62 s."]}}